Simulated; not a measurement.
{"formula": "Ba2Sr3Al5Sn", "space_group": "P-6m2", "property": "electric field gradients and quadrupole couplings", "method": {"name": "r²SCAN", "program": "dft", "known_error": "In our tests on 74 crystals, 83 quadrupole couplings of various elements lay typically 10% from the measured ones, and within 25% four times in five, though small ones can be far off."}, "notes": ["The gradients are for atoms at rest. Vzz is the tensor's principal value of largest size. A coupling is the size of eQVzz/h, for the isotope's tabulated quadrupole moment Q (Stone, IAEA, INDC(NDS)-0833, 2021). A site's number counts its element's sites in the structure's order.", "Spin–orbit coupling is left out, which can move the gradients at and beside Sn. In our tests it moved some heavy elements' by next to nothing, and Bi's in Bi₂Se₃ by over half."], "structure": {"cell": {"a": 5.918, "c": 10.968}, "sites": [["Ba", "2g", 0, 0, 0.1972], ["Sr", "1c", "1/3", "2/3", 0], ["Sr", "2i", "2/3", "1/3", 0.3291], ["Al", "2h", "1/3", "2/3", 0.3163], ["Al", "3k", 0.1583, 0.8417, 0.5], ["Sn", "1e", "2/3", "1/3", 0]], "relaxed_in": "r²SCAN", "starting_structure": "a calculated one from the Open Quantum Materials Database"}, "values": {"sites": {"Ba": {"Vzz_1e21_V_per_m2": -2.55, "asymmetry": 0.0, "isotope": "137Ba", "quadrupole_coupling_size_MHz": 14.6, "highest_NQR_line_MHz": 7.28}, "Sr1": {"Vzz_1e21_V_per_m2": -1.97, "asymmetry": 0.0, "isotope": "87Sr", "quadrupole_coupling_size_MHz": 14.6, "highest_NQR_line_MHz": 2.43}, "Sr2": {"Vzz_1e21_V_per_m2": 1.09, "asymmetry": 0.0, "isotope": "87Sr", "quadrupole_coupling_size_MHz": 8.02, "highest_NQR_line_MHz": 1.34}, "Al1": {"Vzz_1e21_V_per_m2": -0.85, "asymmetry": 0.0, "Vzz_axis": "along c", "isotope": "27Al", "quadrupole_coupling_size_MHz": 3.01, "highest_NQR_line_MHz": 0.903}, "Al2": {"Vzz_1e21_V_per_m2": -1.2, "asymmetry": 0.22, "Vzz_axis": "along c", "isotope": "27Al", "quadrupole_coupling_size_MHz": 4.27, "highest_NQR_line_MHz": 1.27}, "Sn": {"Vzz_1e21_V_per_m2": 5.11, "asymmetry": 0.0}}}, "ground_state": {"method": "r²SCAN", "program": "dft", "energy_above_hull_meV_per_atom": 0, "magnetic_order": "none"}, "notes_on_the_results": {"notes": ["By Löwdin's projections, Al1's p orbital along the axis of Vzz holds 0.81 electrons, and the two across it 0.74 each on average; Al2's p orbital along the axis of Vzz holds 0.78 electrons, and the two across it 0.71 each on average. These counts move charge from anions to cations, so they compare only between sites with like neighbours, and to about 0.03 electron. In our tests an imbalance of under 0.2 electron followed the gradient poorly.", "At Ba, Sr1, Sr2 and Sn, a coarser mesh of k-points may change the gradient by up to a quarter, or by 0.04 × 10²¹ V/m² where it is small."]}, "run_times": {"this_property": ["r²SCAN single point with electric field gradients (11 atoms, 726 k-points): 12 s on 16 vCPUs (AMD EPYC).", "r²SCAN single point with electric field gradients (11 atoms, 405 k-points): 21 s on 4 vCPUs (AMD EPYC).", "r²SCAN single point (11 atoms, 405 k-points): 28 s on 4 vCPUs (AMD EPYC).", "Together these used 6.5 vCPU-minutes."]}}